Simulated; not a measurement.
{"formula": "Ag5Au2Al", "space_group": "Pbam", "property": "electric field gradients and quadrupole couplings", "method": {"name": "r²SCAN", "program": "dft", "known_error": "These runs use's own PAW data, which differ from the ground state's."}, "notes": ["The gradients are for atoms at rest. Vzz is the tensor's principal value of largest size. A coupling is the size of eQVzz/h, for the isotope's tabulated quadrupole moment Q (Stone, IAEA, INDC(NDS)-0833, 2021). A site's number counts its element's sites in the structure's order.", "Spin–orbit coupling is left out, which can move the gradients at and beside Au. In our tests it moved some heavy elements' by next to nothing, and Bi's in Bi₂Se₃ by over half."], "caution": "Some of these results are doubtful; see the notes after them.", "values": {"sites": {"Ag1": {"Vzz_1e21_V_per_m2": 2.54, "asymmetry": 0.63}, "Ag2": {"Vzz_1e21_V_per_m2": 1.71, "asymmetry": 0.52}, "Ag3": {"Vzz_1e21_V_per_m2": 1.98, "asymmetry": 0.52}, "Au": {"Vzz_1e21_V_per_m2": -6.38, "asymmetry": 0.13, "Vzz_axis": "at 90° to its shortest bond (to Al)", "isotope": "197Au", "quadrupole_coupling_size_MHz": 84.4, "highest_NQR_line_MHz": 42.3}, "Al": {"Vzz_1e21_V_per_m2": 0.9, "asymmetry": 0.12, "isotope": "27Al", "quadrupole_coupling_size_MHz": 3.21, "highest_NQR_line_MHz": 0.959}}}, "structure": {"cell": {"a": 5.823, "b": 11.634, "c": 4.017}, "sites": [["Ag", "2a", 0, 0, 0], ["Ag", "4g", 0.0335, 0.2533, 0], ["Ag", "4h", 0.2192, 0.8694, 0.5], ["Au", "4h", 0.2143, 0.6136, 0.5], ["Al", "2c", 0, 0.5, 0]], "relaxed_in": "r²SCAN", "starting_structure": "a calculated one from the Alexandria database"}, "ground_state": {"method": "r²SCAN", "program": "dft", "energy_above_hull_meV_per_atom": 32, "magnetic_order": "none"}, "notes_on_the_results": {"notes": ["At Au, a coarser mesh of k-points changes the gradient by 6%.", "Among the atoms of Au, Vzz lies along 2 different directions.", "By Löwdin's projections in the DFT code, Au's d orbitals hold 9.73 electrons, and dxy + dx²−y² − (dxz + dyz)/2 − dz² is −0.04, with z along the axis of Vzz. These counts move charge from anions to cations, so they compare only between sites with like neighbours, and to about 0.03 electron. A positive imbalance makes Vzz more positive, but uneven p orbitals, which aren't counted, often outweigh it.", "The gradient at Au is less sure than the known error says. Those of linear gold(I) were 11 to 38% too small, and those of square-planar gold(III) up to 1.9 mm/s off, most of all where the measured one is near zero.", "At Ag1, Ag2, Ag3 and Al, a coarser mesh of k-points may change the gradient by up to a quarter, or by 0.04 × 10²¹ V/m² where it is small."]}, "run_times": {"this_property": ["r²SCAN single point with electric field gradients (16 atoms, 704 k-points): 2.2 min on 4 vCPUs (Intel Xeon).", "r²SCAN single point with electric field gradients on a coarser k-mesh as a check (16 atoms, 324 k-points): 1.7 min on 4 vCPUs (Intel Xeon).", "r²SCAN single point (16 atoms, 324 k-points): 19 s on 16 vCPUs (AMD EPYC).", "Together these used 21 vCPU-minutes."]}}